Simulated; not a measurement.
{"formula": "SrAl12O19", "space_group": "P6_3mc", "property": "lattice thermal conductivity", "of": {"temperature_K": 300}, "method": {"name": "the phonons' Boltzmann equation with three-phonon, four-phonon and isotope scattering, and wave-like tunnelling between branches, on forces from r²SCAN", "program": "The DFT code, phono3py 4.13 and FourPhonon 1.3, with our own scripts for the force constants", "known_error": "Our test against measurement left out runs that failed such a check."}, "notes": ["The crystal is taken as perfectly ordered, and any mixing of its elements on one kind of site, as in a solid solution, would usually lower the conductivity, and greatly if their masses differ widely.", "An element's sites are numbered in the order in which the structure lists them.", "Wavevectors q are in the reciprocal axes of the conventional cell.", "The remaining notes are on the crystal's structure and ground state.", "The gap in r²SCAN is typically 20 to 30% too narrow, by our tests."], "caution": "Some of these results are doubtful; see the notes after them.", "structure": {"cell": {"a": 5.567, "c": 22.023}, "sites": [["Sr", "2b", "1/3", "2/3", 0.0002], ["Al", "2a", 0, 0, 0.0132], ["Al", "2a", 0, 0, 0.2527], ["Al", "2b", "1/3", "2/3", 0.2807], ["Al", "2b", "1/3", "2/3", 0.4433], ["Al", "2b", "1/3", "2/3", 0.5621], ["Al", "2b", "1/3", "2/3", 0.7245], ["Al", "6c", 0.1676, 0.8324, 0.8612], ["Al", "6c", 0.1693, 0.8307, 0.1445], ["O", "2a", 0, 0, 0.1027], ["O", "2a", 0, 0, 0.3989], ["O", "2b", "1/3", "2/3", 0.1981], ["O", "2b", "1/3", "2/3", 0.8068], ["O", "6c", 0.1546, 0.8454, 0.7001], ["O", "6c", 0.1555, 0.8445, 0.3035], ["O", "6c", 0.1809, 0.8191, 0.5036], ["O", "6c", 0.4976, 0.5024, 0.1047], ["O", "6c", 0.4979, 0.5021, 0.9007]], "relaxed_in": "r²SCAN", "starting_structure": "a calculated one from the Alexandria database"}, "values": {"conductivity_W_per_m_K": null}, "ground_state": {"method": "r²SCAN", "program": "dft", "energy_above_hull_meV_per_atom": 0, "magnetic_order": "none"}, "notes_on_the_results": {"notes": ["The conductivity isn't settled, since the mesh of phonons is too coarse for it.", "The solution itself came to 6.60 W/(m K), as a mean over directions. That and the figures below may be far off, and count as no values. The force constants were fitted to the forces in 24 randomly displaced supercells, with Born charges found by perturbation theory with r²SCAN.", "By direction, the solution came to 7.39 W/(m K) in the plane of a and b, and 5.03 along c. These values by direction aren't settled, since the mesh of phonons is too coarse for them.", "The heat capacity is 2.91 MJ/(m³ K). In displacements as large as classical thermal motion's, the cubic forces are 12% of the harmonic ones. The strongest bonds set that figure, which says little of a loosely held atom. Over all the modes, most of which carry little heat, the phonons' widths are on average 1.3% of their frequencies. Four-phonon collisions make 3% of the scattering of those that carry the heat.", "Half of the heat is carried by phonons below 98 cm⁻¹, and nine tenths below 351, in a spectrum that reaches 910. Half is carried by free paths of over 16 nm, in modes that hold 0.74% of the heat capacity. Half is carried by phonons that are faster than 4.6 km/s, and half by those that live longer than 3.9 ps. These medians follow whichever modes still carry the heat, so more scattering can raise them.", "By frequency, in steps of 50 cm⁻¹ from zero, the shares of the heat are 10, 40, 5, 19, 5, 6, 4, 3 and 2%, with 5% above 450. By branch, counted from the lowest at each wavevector, the first 6 carry 16, 22, 2, 7, 5 and 1%, and the other 186 together 47%.", "These are the 8 modes with the largest shares of the heat on this mesh of 75 wavevectors, each with its number of equivalent wavevectors, its frequency, speed and lifetime, and their joint share: branch 2 at q = (1/5, 0, 1/3), ×12, 80 cm⁻¹, 4.6 km/s, 11 ps, 10.4%; branch 1 at q = (1/5, 0, 0), ×6, 72 cm⁻¹, 4.9 km/s, 14 ps, 8.3%; branch 2 at q = (1/5, 0, 0), ×6, 76 cm⁻¹, 4.8 km/s, 13 ps, 7.0%; branch 2 at q = (0, 0, 1/3), ×2, 26 cm⁻¹, 5.2 km/s, 74 ps, 4.1%; branch 1 at q = (0, 0, 1/3), ×2, 26 cm⁻¹, 5.2 km/s, 74 ps, 4.1%; branch 13 at q = (1/5, 0, 1/3), ×12, 156 cm⁻¹, 5.8 km/s, 2.7 ps, 3.8%; branch 4 at q = (1/5, 0, 1/3), ×12, 90 cm⁻¹, 4.2 km/s, 9.1 ps, 3.5%; branch 1 at q = (1/5, 0, 1/3), ×12, 75 cm⁻¹, 4.5 km/s, 3.9 ps, 3.4%. The modes nearest Γ also stand for the longer waves that the mesh misses, so their shares, and those of the lowest frequencies, depend on the mesh.", "It would be 3% higher without four-phonon scattering, 2% higher with one isotope of each element, and the same by relaxation times, which treat every collision as resisting the flow. Tunnelling between modes gives 17% of it, or 1.2 W/(m K), which is left out of the shares of the heat above. Our own correction for the longest sound waves, which phono3py's mesh samples poorly, gives 8% of the conductivity. In grains of 100 nm, whose walls scatter every phonon, it is 5.11 W/(m K), or 77% as much. That includes 1.2 W/(m K) of tunnelling, which was calculated again with the walls' scattering added to the modes' widths. Of the heat in those grains, tunnelling aside, half is carried below 157 cm⁻¹ and nine tenths below 383, and the lowest three branches carry 29%. Tunnelling isn't calculated again for the mean values without four-phonon scattering and with one isotope of each element, but is held at 1.2 W/(m K).", "By the fitted force constants, the lowest optical mode at Γ is 73 cm⁻¹, moving the atoms mostly perpendicular to c, with 51% of its kinetic energy on Al (16% on Al8 and 12% on Al7) and 48% on O (11% on O5 and 10% on O6); and the lowest mode of the waves that double the cell, at A, is 39 cm⁻¹, moving the atoms mostly perpendicular to c, with 45% of its kinetic energy on Al (11% on Al8 and 11% on Al7), 42% on O and 13% on Sr. Under 40 cm⁻¹ the fit can be off by tens of cm⁻¹, and can hide a weak instability. A mode can be low because its atoms are heavy, so these shares needn't show which atom is held most loosely.", "A separate calculation of its harmonic spectrum, by frozen waves, found no imaginary mode at its own wavevectors."]}, "run_times": {"this_property": ["Drawing of randomly displaced supercells: 6 s on 4 vCPUs (AMD EPYC).", "r²SCAN single point, 28 runs: from 19 s (192 atoms, 4 k-points) to 65 s (320 atoms, 4 k-points) on 16 vCPUs (AMD EPYC), summing to 18 min.", "r²SCAN DFPT permittivity and Born charges with their ground state (64 atoms, 16 k-points, further k-points of its own for the field's response): 33 s on 16 vCPUs (AMD EPYC).", "phono3py and FourPhonon, phonon Boltzmann transport with three-phonon scattering and randomly sampled four-phonon processes, after a fit of force constants to given forces (64 atoms, 75 three-phonon q-points): 15 min on 16 vCPUs (Intel Xeon).", "Together these used 8.9 vCPU-hours."]}}